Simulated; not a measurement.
{"material": "amorphous Si₀.₆Ta₀.₄O₁.₈₉N₀.₂₁ on GaN", "family": "amorphous insulators on GaN and silicon carbide", "design": {"channel": "GaN", "host": "Si", "guest": "Ta", "share": 0.4, "nitrogen": 0.1}, "what": "one cell of amorphous Si₀.₆Ta₀.₄O₁.₈₉N₀.₂₁", "formula": "Ta14N8O65Si21", "method": "Quenched from the melt with the learned potential PET-MAD, which also gave the vibrations, and relaxed with its cell in r²SCAN (our DFT code). The gap with vibrations is from one snapshot, so its difference from the gap at rest is noisy. A gap is at Γ. It passes over one filled level for every 20 anions, and up to as many empty ones that are spread over fewer than ten atoms. The optical permittivity is from r²SCAN in VASP.", "check_against_measurements": {"summary": "Barriers for holes were compared with 18 photoemission values from three groups, mostly of simple oxides on GaN. A change of insulator within one group's values was 0.63 eV off, against 1.03 eV for predicting no change, but among the metal oxides alone it was hardly better than predicting no change. Barriers for electrons failed the same check (1.6 eV off, no better than no change), and oxynitrides, the interface's own dipole and the other properties are unchecked.", "properties": {"barrier for holes": {"bar": "missed, with an error in a change of 0.63 eV, where 0.5 was allowed and predicting no change gives 1.03", "least_change_taken_as_resolved": "0.65 eV"}}, "failed": {"barrier for electrons": "an error in a change of 1.63 eV, against a bar of 0.50 and 1.60 for predicting no change"}}, "known_limit": "Against 12 measured cases on GaN and SiC, ten of this method's conduction edges were within about 0.8 eV, as often high as low. MgO's was about 3 eV too low, and that of an oxide of Al and Ti 1.5 eV too high. So a change in the barrier for electrons between insulators was no better than predicting none.", "caveats": ["By our own rule, a cell is partly crystallised if its cations' strongest Bragg peak is over half a perfect crystal's. Glassy ones have 0.15 to 0.4 of it, and some lie between.", "The hybrid's gaps of these glasses can miss those of real films by about 2 eV either way. Silica's is 9.9 eV against a measured 8.9 (Afanas'ev and Stesmans, 2000), and MgO's barriers on GaN are 2.3 eV for holes and 0.1 for electrons, against a measured 1.2 and 2.8 (Supardan and colleagues, 2019)."], "quench_ps": 13.8, "partly_crystallised": false, "density_g_cm3": 4.054, "optical_permittivity_zz": 2.834, "gap_ev": {"r2scan": 3.742, "hse06": 4.723, "dielectric_dependent_pbe0": 6.395, "dielectric_dependent_pbe0_with_vibrations": 6.5}, "cations": {"Si": {"anions_around": 4.0, "median_bond_angstrom": 1.624}, "Ta": {"anions_around": 5.143, "median_bond_angstrom": 1.943}}, "largest_force_left_ev_angstrom": 0.032, "structure_from_learned_potential": {"lattice_angstrom": [[12.073, 0.0, 0.0], [0.0, 12.073, 0.0], [0.0, 0.0, 12.073]], "sites_fractional": [["N", 0.9906, 0.0194, 0.2948], ["O", 0.474, 0.5347, 0.3776], ["Si", 0.7592, 0.2207, 0.2011], ["O", 0.9615, 0.9507, 0.5106], ["O", 0.3493, 0.8517, 0.301], ["O", 0.3131, 0.4874, 0.0166], ["O", 0.3897, 0.962, 0.8031], ["O", 0.6409, 0.1617, 0.2095], ["O", 0.5492, 0.1312, 0.532], ["Si", 0.8655, 0.743, 0.9076], ["O", 0.436, 0.2206, 0.7052], ["Ta", 0.7141, 0.4714, 0.1184], ["O", 0.3272, 0.7348, 0.105], ["O", 0.4696, 0.1669, 0.34], ["O", 0.1941, 0.3895, 0.4461], ["O", 0.0718, 0.5097, 0.9194], ["O", 0.4398, 0.5689, 0.586], ["O", 0.7186, 0.732, 0.1117], ["Ta", 0.3357, 0.3724, 0.1187], ["O", 0.5915, 0.8869, 0.8595], ["O", 0.9489, 0.9402, 0.1129], ["O", 0.0467, 0.2852, 0.8524], ["Ta", 0.1185, 0.3726, 0.3055], ["Si", 0.4583, 0.6909, 0.6357], ["Ta", 0.2399, 0.0489, 0.5321], ["Si", 0.5479, 0.1651, 0.6609], ["O", 0.1489, 0.6671, 0.7502], ["O", 0.783, 0.2781, 0.3186], ["O", 0.2033, 0.8702, 0.7789], ["O", 0.3764, 0.9313, 0.0421], ["Si", 0.5213, 0.5875, 0.2649], ["Ta", 0.72, 0.3816, 0.6414], ["Ta", 0.1531, 0.1939, 0.9451], ["Si", 0.0211, 0.6728, 0.7131], ["Si", 0.2859, 0.32, 0.5125], ["O", 0.3444, 0.738, 0.6824], ["O", 0.0628, 0.4569, 0.165], ["O", 0.1365, 0.8248, 0.1642], ["O", 0.7404, 0.6859, 0.8807], ["Si", 0.0506, 0.847, 0.5153], ["N", 0.063, 0.1393, 0.0869], ["O", 0.2686, 0.4237, 0.2414], ["Ta", 0.6578, 0.8197, 0.9888], ["Si", 0.9859, 0.0594, 0.431], ["O", 0.4772, 0.3116, 0.169], ["O", 0.6483, 0.2523, 0.679], ["O", 0.6701, 0.4913, 0.7462], ["Si", 0.4853, 0.009, 0.0506], ["Si", 0.2519, 0.7453, 0.779], ["O", 0.8075, 0.8599, 0.9471], ["Si", 0.1793, 0.153, 0.1689], ["O", 0.0171, 0.7451, 0.597], ["N", 0.2548, 0.2411, 0.078], ["Si", 0.873, 0.2885, 0.4173], ["O", 0.9737, 0.3634, 0.3734], ["O", 0.9025, 0.1619, 0.4528], ["O", 0.2505, 0.3162, 0.6427], ["O", 0.6562, 0.5087, 0.9841], ["Ta", 0.3927, 0.6282, 0.003], ["Ta", 0.2841, 0.877, 0.1587], ["O", 0.3065, 0.7033, 0.894], ["O", 0.5398, 0.7067, 0.9763], ["O", 0.5566, 0.6895, 0.7251], ["N", 0.1455, 0.2291, 0.2801], ["O", 0.8141, 0.3499, 0.5203], ["O", 0.1054, 0.1024, 0.4772], ["Ta", 0.9842, 0.5211, 0.047], ["Si", 0.842, 0.6857, 0.1347], ["N", 0.1876, 0.0552, 0.899], ["O", 0.5139, 0.0725, 0.9367], ["O", 0.5373, 0.7221, 0.3001], ["O", 0.4848, 0.7735, 0.5273], ["O", 0.2707, 0.257, 0.8482], ["Si", 0.9638, 0.067, 0.157], ["O", 0.453, 0.0956, 0.144], ["Si", 0.5116, 0.19, 0.2153], ["Si", 0.2569, 0.9917, 0.798], ["O", 0.0564, 0.8094, 0.3859], ["Si", 0.3019, 0.2232, 0.7248], ["N", 0.93, 0.6823, 0.0201], ["Si", 0.4894, 0.0723, 0.4304], ["O", 0.611, 0.4424, 0.5365], ["O", 0.8482, 0.1347, 0.1572], ["N", 0.8461, 0.5451, 0.1541], ["O", 0.7435, 0.3199, 0.1125], ["Ta", 0.9705, 0.4174, 0.8231], ["O", 0.9819, 0.5428, 0.7166], ["O", 0.8865, 0.4299, 0.9585], ["Ta", 0.6071, 0.5925, 0.8454], ["O", 0.2351, 0.0298, 0.1916], ["O", 0.3007, 0.1891, 0.4818], ["O", 0.173, 0.9028, 0.5421], ["N", 0.2557, 0.0875, 0.6861], ["O", 0.466, 0.5422, 0.8791], ["O", 0.563, 0.9658, 0.3773], ["O", 0.5911, 0.9289, 0.081], ["Si", 0.5168, 0.992, 0.8282], ["O", 0.3856, 0.9911, 0.4685], ["O", 0.6369, 0.523, 0.2436], ["Si", 0.4872, 0.4785, 0.4992], ["O", 0.4541, 0.5687, 0.152], ["O", 0.5765, 0.0538, 0.727], ["O", 0.8481, 0.3668, 0.7379], ["Ta", 0.4771, 0.8356, 0.3867], ["O", 0.4087, 0.3718, 0.5001], ["O", 0.8928, 0.7529, 0.2393], ["Ta", 0.0064, 0.8611, 0.2426], ["O", 0.9421, 0.7417, 0.7992]]}, "structure_after_r2scan": {"lattice_angstrom": [[12.319, 0.226, -0.003], [0.226, 11.824, 0.289], [-0.003, 0.289, 12.034]], "sites_fractional": [["N", 0.9994, 0.019, 0.2956], ["O", 0.4731, 0.5413, 0.3836], ["Si", 0.7575, 0.2301, 0.2186], ["O", 0.9662, 0.9485, 0.5091], ["O", 0.3456, 0.8477, 0.3015], ["O", 0.3146, 0.5015, 0.0269], ["O", 0.3846, 0.936, 0.8165], ["O", 0.6438, 0.1918, 0.2749], ["O", 0.5283, 0.1486, 0.5122], ["Si", 0.8627, 0.7332, 0.8926], ["O", 0.4314, 0.2232, 0.7022], ["Ta", 0.7146, 0.4704, 0.1283], ["O", 0.3407, 0.7676, 0.0833], ["O", 0.4435, 0.1455, 0.3091], ["O", 0.1936, 0.4023, 0.4486], ["O", 0.0717, 0.4823, 0.9147], ["O", 0.4305, 0.5573, 0.5953], ["O", 0.7297, 0.7273, 0.106], ["Ta", 0.329, 0.3766, 0.1259], ["O", 0.5981, 0.8822, 0.8446], ["O", 0.9485, 0.9499, 0.115], ["O", 0.0479, 0.2623, 0.8466], ["Ta", 0.1131, 0.3855, 0.3127], ["Si", 0.4456, 0.6823, 0.6382], ["Ta", 0.2357, 0.0472, 0.5391], ["Si", 0.5344, 0.1614, 0.6457], ["O", 0.1443, 0.6596, 0.7587], ["O", 0.8072, 0.3145, 0.3046], ["O", 0.195, 0.8683, 0.7814], ["O", 0.4045, 0.9777, 0.087], ["Si", 0.5242, 0.5946, 0.2708], ["Ta", 0.7126, 0.3668, 0.6445], ["Ta", 0.1586, 0.187, 0.9499], ["Si", 0.0231, 0.661, 0.7089], ["Si", 0.2822, 0.3233, 0.5141], ["O", 0.3306, 0.7324, 0.6778], ["O", 0.0635, 0.4605, 0.1654], ["O", 0.1472, 0.835, 0.1633], ["O", 0.7404, 0.6802, 0.8702], ["Si", 0.0569, 0.8429, 0.5111], ["N", 0.0584, 0.151, 0.0921], ["O", 0.262, 0.4275, 0.2464], ["Ta", 0.6655, 0.8172, 0.9775], ["Si", 0.9906, 0.062, 0.4287], ["O", 0.4721, 0.3299, 0.183], ["O", 0.6425, 0.2313, 0.6732], ["O", 0.6629, 0.4757, 0.7513], ["Si", 0.5135, 0.0325, 0.0406], ["Si", 0.2442, 0.7393, 0.7785], ["O", 0.8104, 0.8545, 0.9303], ["Si", 0.1688, 0.1658, 0.1786], ["O", 0.0255, 0.7343, 0.5901], ["N", 0.2485, 0.2465, 0.084], ["Si", 0.878, 0.3031, 0.4188], ["O", 0.9784, 0.3833, 0.3962], ["O", 0.9044, 0.1679, 0.4417], ["O", 0.2458, 0.3178, 0.6444], ["O", 0.6625, 0.512, 0.9914], ["Ta", 0.401, 0.6376, 0.0058], ["Ta", 0.2908, 0.8968, 0.1587], ["O", 0.3077, 0.6967, 0.89], ["O", 0.5458, 0.7085, 0.9718], ["O", 0.5435, 0.683, 0.7263], ["N", 0.1323, 0.238, 0.2894], ["O", 0.8048, 0.3466, 0.5209], ["O", 0.1017, 0.1053, 0.4862], ["Ta", 0.9836, 0.5085, 0.0376], ["Si", 0.8518, 0.6762, 0.128], ["N", 0.2014, 0.0409, 0.9219], ["O", 0.5102, 0.0712, 0.9102], ["O", 0.5438, 0.7285, 0.3017], ["O", 0.4747, 0.7641, 0.5274], ["O", 0.2715, 0.2504, 0.8521], ["Si", 0.9618, 0.0757, 0.1632], ["O", 0.5358, 0.1434, 0.1044], ["Si", 0.5239, 0.2051, 0.2188], ["Si", 0.2566, 0.9826, 0.8095], ["O", 0.0623, 0.8049, 0.3833], ["Si", 0.3009, 0.2203, 0.7274], ["N", 0.9303, 0.6703, 0.0063], ["Si", 0.4733, 0.073, 0.4224], ["O", 0.6022, 0.433, 0.5423], ["O", 0.8411, 0.1361, 0.1759], ["N", 0.8506, 0.5319, 0.151], ["O", 0.7223, 0.3129, 0.1126], ["Ta", 0.9675, 0.3987, 0.8184], ["O", 0.9858, 0.5297, 0.7119], ["O", 0.8874, 0.4167, 0.9526], ["Ta", 0.607, 0.5853, 0.8467], ["O", 0.2303, 0.0416, 0.2051], ["O", 0.2942, 0.1897, 0.4844], ["O", 0.1743, 0.8981, 0.5415], ["N", 0.256, 0.0835, 0.6954], ["O", 0.4735, 0.5361, 0.8939], ["O", 0.5548, 0.9651, 0.3829], ["O", 0.6118, 0.937, 0.0619], ["Si", 0.5073, 0.9785, 0.8148], ["O", 0.3769, 0.9895, 0.4691], ["O", 0.6379, 0.5265, 0.2508], ["Si", 0.4802, 0.4741, 0.5042], ["O", 0.4544, 0.5872, 0.1595], ["O", 0.5431, 0.0333, 0.6959], ["O", 0.8444, 0.3531, 0.737], ["Ta", 0.4724, 0.835, 0.3878], ["O", 0.4039, 0.368, 0.4979], ["O", 0.9139, 0.7406, 0.2235], ["Ta", 0.0154, 0.8578, 0.2363], ["O", 0.9362, 0.7318, 0.7833]]}, "run_times": ["r²SCAN and HSE06 on the channel's crystal in our DFT code (4 atoms): 11 s on 16 vCPUs (Intel Xeon).", "melt, quench and vibrations of the glass with PET-MAD, 6 runs (108 atoms): 1,920 to 2,164 s each on 4 vCPUs (AMD EPYC).", "r²SCAN relaxation of the glass in our DFT code, 6 runs (108 atoms): 183 to 544 s each on 16 vCPUs (AMD EPYC, Intel Xeon).", "levels of the glass in our DFT code, once with HSE06 and twice with dielectric-dependent PBE0, 6 runs (108 atoms): 189 to 518 s each on 16 vCPUs (AMD EPYC, Intel Xeon).", "melt and quench of the insulator on the channel with PET-MAD, 10 runs (291 atoms): 767 to 2,018 s each on 16 vCPUs (AMD EPYC, Intel Xeon).", "r²SCAN relaxation of the stack in our DFT code, 10 runs (381 atoms): 426 to 1,284 s each on 16 vCPUs (AMD EPYC, Intel Xeon)."]}